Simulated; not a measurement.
{"formula": "La4CoInSn", "space_group": "Cmcm", "property": "relaxed structure and formation energy", "method": {"name": "r²SCAN", "program": "dft", "known_error": "On alloys and other crystals with few anions or none in our tests, it missed measured formation enthalpies by 0.05 eV per atom and volumes by 1.5% on average. Its competing phases and elements may have used any of our builds. Put on one zero, their energies agreed within 0.13 meV per atom in nine of ten, but about one magnetic run in fifty ended in another state."}, "notes": ["A learned potential took the relaxation's first steps, and DFT finished it. No distortion of lower symmetry was looked for, except any that an order of spins or orbitals brings, so the crystal may be unstable against one.", "The values with spin–orbit coupling rest on a further run, with no atom moved. All the others leave it out.", "The hull is built from a list of measured and predicted phases of these elements, in the same method. Most of those were relaxed by a learned potential and then loosely by DFT, which in a few left the potential's cell as it was.", "In our tests the cohesive energies of 22 transition metals missed by 0.4 eV per atom on average, and a compound carries its elements' errors in proportion.", "The states at the Fermi level are averaged over about 0.1 eV.", "A label such as La1 counts that element's sites, in the structure's order.", "Our list of phases has no other structure of this formula, so none was compared.", "r²SCAN puts the magnetic metals Cr, Fe and Co too low in energy beside many of their compounds, so one that has been made can seem unstable, most of all where that element is among its competing phases. In our tests, the formation energies of CoSb, Co₂P, Zr₂Co, HfCo₂, FeGe, FeSi and Cr₃Si lay about 0.1 to 0.2 eV per atom above measured ones, but those of Pt's alloys with Cr or Fe (CrPt₃, FePt, FePt₃ and Fe₃Pt) lay about as far below. r²SCAN puts grey tin, the reference for Sn, about 0.1 eV per atom too far below white tin, the metal (against the real difference in Mehl et al., arXiv:2010.07168). So a metal's formation energy can be about 0.1 eV too high for each Sn atom, as our fit to measured intermetallics also finds, with a wide scatter. That changes its energy above the hull only where elemental Sn is a competing phase."], "values": {"formation_energy_eV_per_atom": -0.451, "energy_above_hull_meV_per_atom": 96, "cohesive_energy_eV_per_atom": 4.18, "band_gap_eV": 0.0, "states_at_fermi_level_per_eV_per_atom": 0.75, "unenhanced_sommerfeld_coefficient_mJ_per_K2_per_mol_of_atoms": 1.76, "density_g_per_cm3": 6.32, "volume_Å3_per_atom": 31.85, "magnetic_order": "none", "formation_energy_with_spin_orbit_eV_per_atom": -0.454, "band_gap_with_spin_orbit_eV": 0.0, "states_at_fermi_level_with_spin_orbit_per_eV_per_atom": 0.76, "dimensions_of_bonding": 3, "is_polar": false, "nearest_neighbours_Å": {"La–Co": 2.53, "La–Sn": 3.23, "La–In": 3.25}, "neighbours": {"La1": "1 Co at 2.95 Å, 3 In (1 at 3.25 and 2 at 3.63 Å), 2 Sn at 3.64 Å and 4 La at 3.97 Å", "La2": "1 Co at 3.17 Å, 3 Sn (1 at 3.23 and 2 at 3.63 Å), 2 In at 3.64 Å and 4 La at 3.98 Å", "La3": "2 Co at 2.53 Å (180° apart), 2 In at 3.49 Å, 2 Sn at 3.50 Å and 8 La at 3.57 to 3.98 Å", "Co": "6 La (4 at 2.53, 1 at 2.95 and 1 at 3.17 Å) [octahedron, uneven bonds]", "In": "9 La at 3.25 to 3.64 Å", "Sn": "9 La at 3.23 to 3.64 Å"}, "lowest_mixture_of_other_formulas": [{"formula": "La3InSn", "space_group": "Fmm2", "share_of_atoms": 0.401, "formation_energy_eV_per_atom": -0.735, "structure_is_by_analogy": true}, {"formula": "La8CoIn3", "space_group": "P6_3mc", "share_of_atoms": 0.251, "formation_energy_eV_per_atom": -0.41, "structure_is_by_analogy": true}, {"formula": "La5CoSn2", "space_group": "Pbam", "share_of_atoms": 0.251, "formation_energy_eV_per_atom": -0.593, "structure_is_by_analogy": true}, {"formula": "LaCo13", "space_group": "Fm-3c", "share_of_atoms": 0.098, "formation_energy_eV_per_atom": -0.012, "structure_is_from": "the Materials Project"}], "energy_above_that_mixture_meV_per_atom": 96}, "structure": {"cell": {"a": 7.17, "b": 17.428, "c": 7.138}, "sites": [["La", "4c", 0, 0.0745, 0.25], ["La", "4c", 0, 0.426, 0.25], ["La", "8d", 0.25, 0.25, 0], ["Co", "4c", 0, 0.2439, 0.25], ["In", "4c", 0, 0.8882, 0.25], ["Sn", "4c", 0, 0.6113, 0.25]], "relaxed_in": "r²SCAN", "before_relaxation": {"source": "a calculated one from the Alexandria database", "space_group": "Cmcm", "cell": {"a": 7.214, "b": 17.3, "c": 7.192}, "sites": [["La", "4c", 0, 0.0745, 0.25], ["La", "4c", 0, 0.4261, 0.25], ["La", "8d", 0.25, 0.25, 0], ["Co", "4c", 0, 0.2439, 0.25], ["In", "4c", 0, 0.8875, 0.25], ["Sn", "4c", 0, 0.6122, 0.25]]}}, "notes_on_the_results": {"notes": ["The formation energy is relative to double hcp La, ferromagnetic fcc Co (lower in r²SCAN than its usual form), tetragonal In and grey Sn.", "No lower state came from starting with parallel or opposed spins."]}, "run_times": {"relaxation_and_ground_state": ["The learned potential PET-OMat, first guess at the structure, which DFT may not use (14 atoms): 7 s on 4 vCPUs (AMD EPYC).", "r²SCAN single point, 2 runs (14 atoms): 46 s (120 k-points, light settings) and 72 s (24 k-points, spin-polarised) on 4 vCPUs (Intel Xeon).", "r²SCAN single point, 9 runs (14 atoms): from 12 s to 88 s (both of those: 120 k-points, spin-polarised, light settings) on 16 vCPUs, summing to 5.6 min.", "r²SCAN relaxation (14 atoms, 120 k-points, 5 steps): 21 s on 16 vCPUs (Intel Xeon).", "r²SCAN single point with band energies (14 atoms, 120 k-points, bands at 114 k-points): 67 s on 16 vCPUs (Intel Xeon).", "r²SCAN single point with density of states (14 atoms, 48 k-points, 384-point k-mesh for the density of states): 24 s on 16 vCPUs (Intel Xeon).", "r²SCAN+SOC single point with density of states (14 atoms, 48 k-points, 384-point k-mesh for the density of states): 55 s on 16 vCPUs (AMD EPYC).", "Together these used 2.4 vCPU-hours."]}}